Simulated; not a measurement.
{"formula": "Ga2ThBr6", "space_group": "Pnnm", "property": "effective masses", "method": {"name": "r²SCAN+rVV10 without spin–orbit coupling or phonons, as the bare bands' conductivity masses, averaged over each edge's carriers at 300 K", "program": "The DFT code and BoltzTraP2 26.3.1"}, "notes": ["A carrier's mass is the harmonic mean over directions.", "The distance to the next band is the least at one k-point, among the states within 0.1 eV of the edge.", "A density-of-states mass gives the effective density of states at 300 K, and can lie under the conductivity mass where a band isn't parabolic.", "Values are capped at 50 mₑ. A heavier mass is only rough, and the interpolation's noise can make it far too light.", "In reality an actinide's 5f bands are much changed by spin–orbit coupling and by correlation, which are left out, so the figures for any edge that is made of them are only a rough guide.", "Coordinates of k are in the reciprocal axes of the conventional cell.", "The remaining notes are on the crystal's structure and ground state.", "The gap of a halide in r²SCAN+rVV10 is typically 25 to 35% too narrow, by our tests."], "caution": "Some of these results are doubtful; see the notes after them.", "values": {"electron_mass_mₑ": 36, "electron_masses_by_direction_mₑ": {"along a": 28, "along b": 32, "along c": "over 50"}, "electron_density_of_states_mass_mₑ": 22, "effective_density_of_conduction_states_at_300_K_per_cm3": 2.6e+21, "conduction_bottom_at": "zone-boundary point k = (0.5, 0.5, 0.5)", "distance_to_the_next_conduction_band_eV": 0.0, "hole_mass_mₑ": 0.69, "hole_masses_by_direction_mₑ": {"along b": 0.46, "along c": 0.7, "along a": 1.3}, "hole_density_of_states_mass_mₑ": 0.73, "effective_density_of_valence_states_at_300_K_per_cm3": 1.6e+19, "valence_top_at": "Γ", "distance_to_the_next_valence_band_eV": 0.46}, "structure": {"cell": {"a": 6.47, "b": 7.823, "c": 12.617}, "sites": [["Ga", "4e", 0, 0, 0.1669], ["Th", "2c", 0, 0.5, 0], ["Br", "4g", 0.2545, 0.2033, 0], ["Br", "8h", 0.2415, 0.6657, 0.1583]], "relaxed_in": "r²SCAN+rVV10", "starting_structure": "a calculated one from the Alexandria database"}, "ground_state": {"method": "r²SCAN+rVV10", "program": "dft", "energy_above_hull_meV_per_atom": 98, "magnetic_order": "none"}, "notes_on_the_results": {"notes": ["Electrons, whose edge lies at the zone-boundary point k = (0.5, 0.5, 0.5): 27.5 mₑ along a, 32.2 along b and 59 along c, with a harmonic mean of 35.5. Their density-of-states mass, with all bands and valleys, is 21.9 mₑ. Two bands meet at the edge, to within 5 meV.", "HSE06 puts the conduction bottom near k = (0, 0.33, 0), so the electrons' masses may differ from these.", "The remaining notes are on the crystal's structure and ground state.", "Another structure of this formula, one built by analogy with a form of In₂ThBr₆, in space group C2/c, lies 28 meV per atom below the crystal."], "on_the_method": {"known_error": "We have no test on bands as narrow as its electrons', whose masses depend strongly on the functional, and whose real carriers often hop as small polarons."}}, "run_times": {"this_property": ["r²SCAN+rVV10 single point with band energies, 6 runs (18 atoms, 18 k-points): from 13 s (bands at 59 k-points) to 90 s (bands at 320 k-points) on 16 vCPUs (Intel Xeon), summing to 4.4 min.", "r²SCAN+rVV10 single point with band energies (18 atoms, 18 k-points, bands at 1 k-point): 17 s on 4 vCPUs (Intel Xeon).", "BoltzTraP2, band interpolation and Boltzmann transport (18 atoms, 19 bands, 296 irreducible k-points): 11 s on 4 vCPUs (AMD EPYC).", "Together these used 72 vCPU-minutes."]}}